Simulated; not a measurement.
{"material": "amorphous SiO₂/largely crystalline HfO₂ with an oxide layer of 50% Ba and 50% La", "family": "dipole layers between amorphous silica and largely crystalline hafnia", "design": {"dopant": "Ba", "codopant": "La", "share": 50}, "added_cations_1e14_per_cm2": {"Ba": 3.63, "La": 3.63}, "method": "Learned potentials made this structure. NEP89 quenched the two films, and PET-MAD relaxed them, and then, with every mass set to 25 u, melted the middle of the stack at 5000 K, held it at 3200 K for 4.5 ps, cooled it to 1400 K in 9 ps and then to 100 K, and relaxed it. r²SCAN at 500 eV (PAW, Γ point, dipole correction) then relaxed it for up to 12 steps, towards 0.12 eV/Å. Atoms tagged 0 stayed where the potentials put them, and those tagged 2 moved as one body. The undoped stacks' and crystalline oxides' values were calculated beforehand in the DFT code, with the same PAW files. A threshold shift is the vacuum step of a blank, which is the same stack with a layer of HfO₂, less this stack's.", "check_against_measurements": "This method missed its check: for six elements, differences between mean shifts were 0.32 V off, where 0.25 was allowed and predicting no change gives 0.44. That supports a large change's direction, and not its size. The other quantities are unchecked. No measured shift was compared for Ba.", "limits": "There is no silicon channel, gate metal or fixed charge, and the layer was put at the interface by hand. The potentials have no explicit long-range electrostatics. PET-MAD's energies favour large dipoles more than r²SCAN's do, so it probably exaggerates differences between layers. The slab's free faces can set its gap. The melt's height is fixed by an assumed volume for each oxide, which the added thickness mostly repeats.", "note": "This is one small glass. Its step scatters from glass to glass by 0.6 to 1.2 V, depending on the layer, so only the mean of many is a prediction. A state's shares are as the DFT code divides it among the atoms, and another division would give other shares.", "zero_of_the_shifts": "The blank only adds HfO₂ to HfO₂, which should shift nothing, yet its vacuum step lies 0.26 ± 0.05 V from that of the stack with no layer, for an unknown cause. So the zero of these shifts is unsure by about that much, and those from the blank were mostly more negative than the measured ones.", "threshold_shift_of_all_cells_V": {"mean": -1.017, "standard_error": 0.071, "cells": 128, "mean_from_the_stack_with_no_layer": -0.752}, "r2SCAN": {"vacuum_step_hafnia_less_silica_eV": 0.217, "slab_gap_eV": 4.163, "highest_filled_state_shares": {"Si": 0.0, "O": 0.95, "Hf": 0.05, "La": 0.0, "Ba": 0.0}, "lowest_empty_state_shares": {"Si": 0.24, "O": 0.7, "Hf": 0.0, "La": 0.0, "Ba": 0.05}, "threshold_shift_V": -2.129, "largest_force_left_eV_per_angstrom": 0.114, "dopants": {"Ba": {"effective_coordination_number": 7.27, "oxygen_bond_angstrom": 2.802, "share_of_its_oxygens_on_Si": 0.58, "share_of_its_oxygens_on_Hf": 0.58}, "La": {"effective_coordination_number": 6.04, "oxygen_bond_angstrom": 2.464, "share_of_its_oxygens_on_Si": 0.5, "share_of_its_oxygens_on_Hf": 0.65}}, "Si_O_Si_bridges": 39, "oxygens_on_one_Si": 18, "O_O_bonds": 0}, "structure_from_the_learned_potentials": {"cell_angstrom": [10.5, 10.5, 30.0], "elements": "Si Si O O O O Si Si O Si Si Si O O Si O O O O O Si Si Si O Si Si O O Si Si O Si O O O O O Si Si O O O O O O O O O O O Si O Si O O O Si O O O Si O O O O O O O O Si Si O O O O O O O O Hf Hf O Hf Hf O O Hf O O Hf Hf O O O Hf O O O O O O O Hf O O Hf Hf Hf Hf O O Hf Hf O O O Hf Hf O O O O O O Hf O O Hf Hf O O O O Hf O O Hf O O O Hf O Hf O O La Ba La O O Ba O La O O O La O O Ba Ba O", "tags": "010100010111011111010101011000001110111100011011101101011010000110011010122222112222222112211212121211111112222112212221112122121212211111221111111111111111111111", "positions_angstrom": [[0.085, 1.847, 6.483], [1.099, 8.188, 9.55], [5.733, 1.923, 9.145], [10.01, 3.464, 10.221], [9.48, 2.924, 5.852], [9.494, 8.159, 6.423], [8.336, 3.964, 6.478], [1.205, 9.029, 12.487], [6.788, 7.422, 6.193], [0.13, 3.054, 11.708], [5.611, 1.523, 12.849], [9.726, 0.845, 13.426], [6.843, 3.628, 5.904], [5.74, 5.937, 11.153], [4.97, 7.332, 11.499], [9.545, 1.938, 12.232], [6.416, 2.738, 13.581], [8.355, 7.876, 18.851], [8.656, 5.58, 6.374], [8.542, 7.404, 16.135], [0.212, 9.227, 6.774], [3.132, 2.988, 11.58], [4.4, 2.756, 8.75], [8.25, 1.626, 9.57], [8.275, 7.118, 6.855], [8.93, 7.153, 9.912], [1.523, 9.042, 10.855], [4.267, 8.167, 5.411], [3.259, 9.254, 6.162], [3.869, 7.798, 8.53], [1.657, 8.867, 6.05], [5.261, 3.991, 6.165], [7.632, 5.05, 12.84], [8.353, 5.791, 10.525], [1.614, 2.379, 11.455], [4.216, 2.88, 5.54], [3.715, 7.212, 12.476], [6.882, 2.172, 10.275], [5.017, 4.832, 16.048], [4.172, 1.886, 12.203], [1.594, 2.156, 5.934], [10.28, 0.24, 6.287], [2.362, 7.375, 8.958], [4.703, 7.952, 9.92], [10.446, 10.045, 12.741], [8.092, 7.309, 8.475], [6.553, 1.166, 11.505], [0.27, 1.515, 14.51], [6.878, 3.68, 10.716], [3.715, 9.208, 7.732], [7.124, 5.146, 11.314], [8.593, 8.43, 10.778], [5.203, 6.975, 6.09], [3.656, 5.695, 15.754], [8.313, 3.641, 8.059], [0.038, 6.72, 17.828], [9.983, 7.826, 16.732], [0.012, 2.103, 8.084], [0.016, 6.99, 9.706], [4.516, 6.73, 7.53], [3.172, 1.799, 6.211], [5.078, 5.465, 5.465], [3.427, 1.845, 7.822], [3.199, 4.312, 12.426], [3.642, 3.27, 10.038], [3.462, 0.288, 5.654], [4.916, 3.97, 7.777], [2.354, 9.552, 13.529], [8.505, 3.637, 14.939], [9.313, 2.744, 8.952], [7.226, 4.074, 14.084], [0.502, 9.185, 8.392], [5.348, 1.942, 19.278], [4.258, 4.281, 22.776], [1.781, 2.526, 24.534], [4.59, 6.03, 24.588], [9.84, 2.523, 24.588], [1.782, 6.028, 24.534], [10.055, 9.385, 17.282], [1.956, 7.671, 20.452], [3.147, 9.527, 23.061], [7.03, 9.529, 24.532], [5.735, 7.776, 24.162], [0.484, 4.273, 24.163], [4.258, 0.778, 22.777], [1.73, 7.778, 22.575], [0.483, 7.774, 24.162], [5.813, 7.261, 19.134], [5.946, 8.683, 16.552], [0.486, 0.774, 24.163], [8.398, 9.526, 23.06], [8.193, 4.504, 18.724], [3.954, 0.514, 16.558], [9.51, 0.775, 22.776], [3.436, 2.279, 17.603], [6.98, 7.774, 22.575], [8.319, 9.591, 20.899], [1.781, 9.526, 24.534], [2.987, 9.469, 20.914], [7.032, 6.029, 24.535], [0.698, 7.788, 15.656], [5.8, 9.642, 20.172], [6.655, 0.954, 20.327], [2.556, 2.472, 20.949], [7.948, 0.772, 18.73], [7.022, 8.021, 20.499], [1.931, 4.342, 20.368], [3.147, 6.03, 23.061], [5.733, 0.777, 24.163], [4.589, 9.527, 24.587], [7.028, 2.526, 24.532], [6.886, 7.227, 17.371], [0.032, 3.25, 15.635], [9.841, 6.024, 24.585], [1.73, 4.277, 22.578], [5.982, 8.393, 12.176], [8.397, 2.524, 23.062], [8.398, 6.025, 23.06], [4.587, 2.53, 24.589], [0.597, 9.175, 20.08], [2.647, 7.395, 18.578], [3.02, 3.992, 18.742], [9.508, 4.273, 22.777], [8.033, 2.444, 20.83], [3.148, 2.529, 23.06], [6.98, 0.776, 22.576], [10.428, 1.12, 19.666], [5.732, 4.278, 24.164], [9.12, 2.693, 19.059], [6.978, 4.278, 22.578], [8.149, 6.248, 20.91], [1.73, 0.779, 22.576], [9.509, 7.776, 22.773], [9.48, 5.852, 19.432], [0.086, 3.979, 19.578], [3.145, 5.957, 20.948], [9.451, 9.866, 19.183], [4.808, 3.278, 16.441], [4.259, 7.779, 22.774], [9.84, 9.524, 24.587], [1.743, 0.599, 20.445], [0.622, 6.176, 20.541], [2.106, 6.669, 16.744], [5.853, 5.553, 17.232], [2.656, 0.662, 18.722], [1.688, 10.448, 15.828], [6.962, 1.195, 16.046], [1.87, 5.735, 13.476], [5.495, 0.323, 13.876], [1.783, 2.31, 16.494], [5.691, 4.538, 19.92], [9.524, 2.472, 17.124], [4.244, 9.311, 18.267], [0.255, 4.209, 12.809], [8.438, 0.254, 14.15], [6.065, 4.975, 14.796], [4.492, 8.807, 14.272], [0.611, 7.566, 12.785], [3.084, 8.372, 16.193], [6.736, 9.605, 9.787], [8.542, 8.159, 13.381], [1.013, 5.004, 15.755]]}, "structure_after_r2SCAN": {"cell_angstrom": [10.5, 10.5, 30.0], "elements": "Si Si O O O O Si Si O Si Si Si O O Si O O O O O Si Si Si O Si Si O O Si Si O Si O O O O O Si Si O O O O O O O O O O O Si O Si O O O Si O O O Si O O O O O O O O Si Si O O O O O O O O Hf Hf O Hf Hf O O Hf O O Hf Hf O O O Hf O O O O O O O Hf O O Hf Hf Hf Hf O O Hf Hf O O O Hf Hf O O O O O O Hf O O Hf Hf O O O O Hf O O Hf O O O Hf O Hf O O La Ba La O O Ba O La O O O La O O Ba Ba O", "tags": "010100010111011111010101011000001110111100011011101101011010000110011010122222112222222112211212121211111112222112212221112122121212211111221111111111111111111111", "positions_angstrom": [[0.085, 1.847, 6.483], [1.078, 8.168, 9.532], [5.733, 1.923, 9.145], [9.961, 3.476, 10.238], [9.48, 2.924, 5.852], [9.494, 8.159, 6.423], [8.336, 3.964, 6.478], [1.104, 8.983, 12.451], [6.788, 7.422, 6.193], [0.028, 2.93, 11.708], [5.457, 1.472, 12.743], [9.467, 0.73, 13.324], [6.843, 3.628, 5.904], [5.645, 5.891, 10.974], [4.925, 7.282, 11.448], [9.428, 1.772, 12.067], [6.098, 2.788, 13.458], [7.886, 8.014, 18.716], [8.656, 5.58, 6.374], [8.128, 7.466, 16.016], [0.212, 9.227, 6.774], [3.039, 2.885, 11.494], [4.4, 2.756, 8.75], [8.244, 1.607, 9.53], [8.275, 7.118, 6.855], [8.932, 7.152, 9.903], [1.436, 9.047, 10.831], [4.267, 8.167, 5.411], [3.259, 9.254, 6.162], [3.869, 7.798, 8.53], [1.657, 8.867, 6.05], [5.261, 3.991, 6.165], [7.407, 5.106, 12.807], [8.32, 5.827, 10.561], [1.514, 2.31, 11.383], [4.216, 2.88, 5.54], [3.645, 7.141, 12.386], [6.892, 2.156, 10.262], [4.62, 4.924, 15.876], [4.05, 1.701, 11.978], [1.594, 2.156, 5.934], [10.28, 0.24, 6.287], [2.362, 7.375, 8.958], [4.686, 7.991, 9.91], [10.312, 9.929, 12.794], [8.092, 7.309, 8.475], [6.526, 1.158, 11.486], [-0.136, 1.482, 14.465], [6.907, 3.672, 10.669], [3.715, 9.208, 7.732], [7.042, 5.156, 11.245], [8.642, 8.451, 10.749], [5.203, 6.975, 6.09], [3.275, 5.797, 15.526], [8.313, 3.641, 8.059], [-0.4, 6.888, 17.711], [9.533, 7.992, 16.631], [0.012, 2.103, 8.084], [0.008, 6.95, 9.653], [4.516, 6.73, 7.53], [3.172, 1.799, 6.211], [5.078, 5.465, 5.465], [3.427, 1.845, 7.822], [3.156, 4.132, 12.448], [3.571, 3.292, 9.988], [3.462, 0.288, 5.654], [4.916, 3.97, 7.777], [2.254, 9.574, 13.433], [8.144, 3.655, 14.858], [9.313, 2.744, 8.952], [6.887, 4.119, 14.004], [0.502, 9.185, 8.392], [4.812, 2.071, 19.093], [3.71, 4.447, 22.59], [1.234, 2.692, 24.348], [4.043, 6.197, 24.402], [9.293, 2.69, 24.402], [1.234, 6.194, 24.348], [9.482, 9.554, 17.138], [1.438, 7.834, 20.275], [2.6, 9.694, 22.875], [6.483, 9.695, 24.346], [5.188, 7.943, 23.976], [-0.064, 4.439, 23.977], [3.71, 0.945, 22.591], [1.182, 7.944, 22.389], [-0.065, 7.94, 23.976], [5.34, 7.386, 18.975], [5.574, 8.778, 16.424], [-0.061, 0.94, 23.978], [7.851, 9.693, 22.874], [7.721, 4.683, 18.516], [3.614, 0.625, 16.438], [8.963, 0.941, 22.59], [3.076, 2.402, 17.486], [6.433, 7.94, 22.389], [7.796, 9.778, 20.718], [1.234, 9.692, 24.348], [2.485, 9.623, 20.723], [6.484, 6.196, 24.349], [0.265, 8.009, 15.571], [5.324, 9.798, 19.974], [6.166, 1.12, 20.144], [2.064, 2.629, 20.755], [7.462, 0.963, 18.544], [6.536, 8.174, 20.328], [1.446, 4.504, 20.183], [2.599, 6.196, 22.875], [5.185, 0.943, 23.977], [4.042, 9.693, 24.402], [6.48, 2.692, 24.346], [6.47, 7.306, 17.25], [-0.261, 3.34, 15.455], [9.293, 6.191, 24.4], [1.183, 4.443, 22.392], [5.967, 8.28, 12.16], [7.85, 2.69, 22.876], [7.85, 6.191, 22.874], [4.04, 2.696, 24.403], [0.098, 9.345, 19.897], [2.162, 7.553, 18.411], [2.543, 4.146, 18.555], [8.96, 4.439, 22.591], [7.496, 2.628, 20.635], [2.6, 2.695, 22.874], [6.432, 0.942, 22.39], [9.927, 1.294, 19.533], [5.185, 4.444, 23.978], [8.657, 2.874, 18.867], [6.43, 4.445, 22.392], [7.622, 6.382, 20.735], [1.183, 0.945, 22.39], [8.961, 7.942, 22.588], [8.997, 6.015, 19.286], [-0.406, 4.155, 19.431], [2.636, 6.123, 20.765], [8.957, 10.054, 19.036], [4.403, 3.382, 16.277], [3.711, 7.945, 22.588], [9.293, 9.691, 24.401], [1.253, 0.758, 20.246], [0.113, 6.344, 20.405], [1.678, 6.811, 16.588], [5.395, 5.666, 17.079], [2.135, 0.787, 18.498], [1.427, 10.556, 15.661], [6.731, 1.2, 15.892], [1.81, 5.614, 13.386], [5.304, 0.301, 13.791], [1.472, 2.454, 16.265], [5.226, 4.699, 19.788], [9.229, 2.632, 16.992], [3.802, 9.425, 18.143], [0.124, 3.972, 12.932], [8.121, 0.14, 13.913], [5.711, 5.044, 14.653], [4.321, 8.766, 14.22], [0.592, 7.483, 12.72], [2.742, 8.431, 16.029], [6.744, 9.588, 9.838], [8.48, 7.972, 13.348], [0.639, 5.159, 15.601]]}, "run_times": ["melt and quench of 2 cells with the learned potential PET-MAD, 64 runs (162 atoms): 1,986 to 5,332 s each on 4 vCPUs (AMD EPYC, Intel Xeon).", "r²SCAN relaxation, 128 runs (162 atoms): 138 to 1,000 s each on 16 vCPUs (AMD EPYC, Intel Xeon).", "HSE06 single point, 4 runs (162 atoms): 457 to 751 s each on 16 vCPUs (AMD EPYC)."]}